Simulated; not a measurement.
{"formula": "Mg2HgTe3", "space_group": "Cc", "property": "point defect", "of": {"defect": "Hg on Mg's site", "site": ["Mg", "4a", 0, 0.0827, 0]}, "method": {"name": "DD-RSH-CAM supercell at one k-point, with the atoms held where r²SCAN+rVV10 left them after a search in PBEsol, and corrected for its size", "program": "VASP 6.6.1, with our DFT code for the band gap and the permittivities, and pydefect 0.10.1 for the correction", "known_error": "This sort of defect wasn't checked systematically, but donors' levels deeper than 0.1 eV were 0.4 eV from measured ones on average, and anion vacancies' 0.2 eV."}, "notes": ["Charges from +2 to −2 were calculated, in a supercell of 48 atoms whose images lie 12.1 Å apart. There, at one mean-value k-point, away from Γ, VASP relaxed 18 defect structures with PBEsol, and then, with r²SCAN+rVV10, the best at each charge that the defect held. A relaxation stops, often at its first step in the second functional, once it is predicted to gain under 4 meV more in the first or 8 meV in the second, and that gain is counted. One that runs out of steps may have up to 50 meV left. The size correction (after Kumagai and Oba) uses a static permittivity of 10.3 to 11.1 by axis. Of two sites it is on the one that is lowest at a charge of 0, by 0.00 eV in PBEsol. Its other charges were started only there, and on another site its levels may differ.", "An electron that might trap itself beside it wasn't sought. This Hg has no valence electron left to give once the defect's charge is 0, so at +2 the further holes are on the host's atoms. Only the nearest neighbours are listed, so longer bonds may be left out.", "The remaining notes are on the crystal's structure and ground state.", "The gap in r²SCAN+rVV10 is typically 20 to 30% too narrow, by our tests.", "With spin–orbit coupling a gap in r²SCAN+rVV10 is usually too narrow, so it needn't be nearer the real one than the gap without."], "caution": "Some of these results are doubtful; see the notes after them.", "values": {"host_band_gap_eV": 2.56, "stable_charges": [2, 0], "further_charges_may_be_stable": true, "transition_levels": [{"charges": "+2/0", "above_valence_band_eV": 0.26, "below_conduction_band_eV": 2.3}]}, "structure": {"cell": {"a": 7.917, "b": 13.709, "c": 7.936, "beta": 109.59}, "sites": [["Mg", "4a", 0, 0.0827, 0], ["Mg", "4a", 0.0044, 0.2496, 0.5006], ["Hg", "4a", 0.0025, 0.4159, 0.9991], ["Te", "4a", 0.3739, 0.0854, 0.1207], ["Te", "4a", 0.3771, 0.253, 0.6286], ["Te", "4a", 0.3832, 0.4161, 0.128]], "relaxed_in": "r²SCAN+rVV10", "starting_structure": "a calculated one from the Alexandria database"}, "ground_state": {"method": "r²SCAN+rVV10", "program": "our DFT code", "energy_above_hull_meV_per_atom": 12, "magnetic_order": "none"}, "notes_on_the_results": {"notes": ["VASP then ran DD-RSH-CAM on two of the defect's structures and on the perfect cell, with the atoms held. Those are the states that were stable in r²SCAN or might become so, and the hybrid hasn't tested any other charge. The valence-band top is the perfect cell's highest level, moved by r²SCAN's step from its k-point to the true top, and the gap of 2.6 eV is DD-RSH-CAM's by our DFT code. These values leave out spin–orbit coupling, which narrows the ground state's gap by 0.24 eV. DD-RSH-CAM's share of exact exchange falls from 100% at short range to 15% at long range, which is the inverse of the crystal's electronic permittivity, and is half way between at 0.4 Å.", "As the Fermi level rises through the gap, the defect's charge goes from +2 to 0. (+2/0) lies 0.26 eV above the valence-band top and 2.30 eV below the conduction-band bottom. It takes more than one electron at once, and there the charge +1 lies at most 0.26 eV higher (which is what a free hole adds to the charge of 0), so the size of any negative U isn't known. No negative state was found to be stable in the gap.", "Counting from the valence-band top, the study from r²SCAN+rVV10's energies, in HSE06's gap of 2.1 eV, has (+2/0) at 0.04 eV. That puts (+2/0) 2.04 eV below HSE06's conduction-band bottom.", "At a charge of 0, it has 4 Te at 2.81 Å, where Mg had 4 Te at 2.78 Å. At a charge of +2, it has 4 Te at 2.68 to 3.15 Å, where Mg had 4 Te at 2.78 Å, and lies 1.1 Å off the site, and 2 Te atoms have moved 0.8 to 0.9 Å towards the defect's site, and two Te have formed a bond of 2.86 Å.", "That near the valence-band top, and at so high a charge, (+2/0) may not lie in the gap at all, given the error of the correction for the cell's size."]}, "run_times": {"this_property": ["Our DFT code, r²SCAN DFPT permittivity and Born charges with their ground state (12 atoms, 36 k-points, 6×6×6 k-mesh for the density and further k-points of its own for the field's response): 8 s on one H100 GPU.", "Our DFT code, RPA@r²SCAN dielectric matrix at one q-point with its ground state (12 atoms, 1 k-point, 1,692 empty bands, 150 eV screening cutoff): 35 s on 16 vCPUs (AMD EPYC).", "Our DFT code, DD-RSH-CAM single point (12 atoms, 3×3×3 k-mesh): 2.7 min on 16 vCPUs (AMD EPYC).", "Our DFT code, DD-RSH-CAM's screened stand-in single point with band energies (12 atoms, 3×3×3 k-mesh, bands at 4 k-points): 4.3 min on 16 vCPUs (AMD EPYC).", "Our DFT code, r²SCAN single point, 2 runs (12 atoms): 13 s (3×3×3 k-mesh) and 30 s (96 k-points) on 4 vCPUs (AMD EPYC).", "Our DFT code, r²SCAN single point with band energies (12 atoms, 3×3×3 k-mesh, bands at 80 k-points): 18 s on 16 vCPUs (AMD EPYC).", "Our DFT code, r²SCAN single point with band energies, 4 runs (12 atoms): from 15 s (3×3×3 k-mesh, bands at 8 k-points) to 34 s (60 k-points, bands at 4 k-points) on 4 vCPUs (AMD EPYC), summing to 85 s.", "Our DFT code, HSE06 single point with band energies (12 atoms, 3×3×3 k-mesh, bands at 3 k-points): 2.5 min on 16 vCPUs (AMD EPYC).", "Our DFT code, r²SCAN DFPT Γ-point phonons, permittivity and Born charges with their ground state (12 atoms, 36 k-points, 6×6×6 k-mesh for the density and further k-points of its own for the field's response): 3.6 min on 16 vCPUs (AMD EPYC).", "pydefect, finite-size charge corrections, 15 runs: 2 to 3 s each on 4 vCPUs (AMD EPYC), summing to 43 s.", "Its runs, timed or not, include those on the perfect crystal, and the semilocal search for the defect's structures."]}}